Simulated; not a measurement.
{"formula": "AlTi4N3", "space_group": "P6_3/mmc", "property": "the optical frequencies, with the atoms that move in each", "method": {"name": "lattice dynamics at Γ, starting from the crystal as relaxed in r²SCAN-L", "program": "VASP 6.6.1", "run_in": "r²SCAN-L", "as_run": ["VASP calculated the vibrations at Γ from displacements in r²SCAN-L, for the relaxed crystal."], "in_general": "The harmonic frequencies at the zone centre of the primitive cell are calculated in the ground state's own method and magnetic order, for a metal or an insulator. They leave out the longitudinal shift, anharmonicity and the rest of the zone, so they can't show that a crystal is stable. Against 15 or more crystals' measurements, r²SCAN's and HSE06's highest frequency was typically 2 or 3% off, more if soft. Our DFT code gives the force constants, or VASP the forces on displaced atoms, from which our own scripts take them. The scripts impose the crystal's symmetry and the acoustic sum rule, and find the modes."}, "notes": ["VASP calculated the vibrations at Γ from displacements in r²SCAN-L, for the relaxed crystal."], "structure": {"cell": {"a": 2.981, "c": 23.384}, "sites": [["Al", "2c", "1/3", "2/3", 0.25], ["Ti", "4e", 0, 0, 0.1549], ["Ti", "4f", "1/3", "2/3", 0.054], ["N", "2a", 0, 0, 0], ["N", "4f", "1/3", "2/3", 0.6054]], "relaxed_in": "r²SCAN-L", "starting_structure": "a measured one from the Crystallography Open Database"}, "values": {"lowest_optical_vibration_at_Γ_in_cm⁻¹": 69, "highest_vibration_at_Γ_without_the_longitudinal_shift_in_cm⁻¹": 605}, "notes_on_the_results": {"notes": ["Optical vibrations at Γ in cm⁻¹, each with the element that has the largest share of its kinetic energy: 69 (×2, 81% Ti), 98 (×2, 63% Ti), 106 (81% Ti), 141 (×2, 88% Ti), 157 (66% Ti), 162 (×2, 61% Al), 186 (×2, 61% Al), 210 (×2, 97% Ti), 217 (×2, 69% Ti), 227 (88% Ti), 230 (×2, 100% Ti), 231 (×2, 90% Ti), 278 (48% Ti), 337 (59% Al), 343 (96% Ti), 379 (56% Ti), 398 (100% Ti), 408 (84% Ti), 494 (×2, 90% N), 494 (×2, 90% N), 552 (82% N), 553 (83% N), 563 (88% N), 567 (88% N), 573 (×2, 89% N), 574 (×2, 89% N), 583 (×2, 88% N), 584 (×2, 88% N), 596 (95% N), 605 (95% N).", "Each element's frequency in cm⁻¹, if one of its atoms moved in every primitive cell, all in step, with the other atoms held, as a root mean square over sites and directions: Al 229, Ti 268 and N 529. That leaves out the forces between an atom and its own copies, the nearest 3.0 Å away, so an atom that moved alone could be far faster. The root mean square of all the frequencies at Γ, with the three acoustic ones as zero, is 384 cm⁻¹."]}, "run_times": {"this_calculation": ["VASP, r²SCAN-L forces in one displaced cell for Γ phonons, 12 runs (16 atoms, 867 k-points): 13 to 54 min each on 16 vCPUs, summing to 6.8 h."]}}